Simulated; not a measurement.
{"material": "amorphous Si₆₅H₂₅O₁₀ at 1.950 g/cm³", "family": "covalent amorphous films", "design": {"base": "Si", "second": "O", "second_percent": 10, "third": "H", "third_percent": 25, "fourth": null, "fourth_percent": 0, "packing": 87}, "nominal_atomic_percent": {"H": 25.0, "O": 10.0, "Si": 65.0}, "method": "One cell of this glass, which learned potentials quenched from the melt and DFT then relaxed. One cell's values scatter about the glass's. Springs hindered gas molecules from forming while it was hot, and O from bonding to C or H. The density is an input. So fast a quench leaves far more dangling bonds than a real film has, and the composition may really crystallise or unmix. VASP then calculated the cells in r²SCAN+rVV10 at one k-point, without spin. A cell counts as relaxed if no force is over 0.15 eV/Å. A learned potential proposes how the ions follow a strain or a field, and directions in which it slides are pinned. That can leave one cell's modulus a fifth too high. The moduli are Voigt's averages, an upper bound. Neighbours are counted within 0.4 Å of the sum of their covalent radii but not across four-membered rings, and their means are over the atoms other than hydrogen. The mean bond length averages each kind of bond's median, and leaves out bonds to hydrogen. The formation energy is from the elements' crystals and molecules, whose runs had their own cutoff and k-meshes, with no correction. The electrons' responses are plain r²SCAN's. The spectrum is of independent electrons on a finer mesh, with the empty bands raised by HSE06's shift. The index is at 633 nm, from ε∞ in a finite field, with that spectrum's dispersion. A defect's absorption can pull a cell's index below √ε∞.", "check_against_measurements": {"summary": "Against measurements on deposited films, at their measured densities, this method's mean error, and its root-mean-square error in a change, were: Young's modulus 15% high and 31% (9 cases, and 4 with no value); index 31% high and 76% (10 cases, and 7 with no value); dielectric constant κ 4% low and 23% (13 cases, and 1 with no value). Over amorphous materials of all sorts, they were 1% high and 2% for 50 bond lengths, and 1% high and 13% for 53 coordination numbers. The index did no better than predicting no change. No formation energy or thermal conductivity was compared.", "properties": {"Young's modulus": {"bar": "missed, with an error in a change of 31%, against a bar of 22% and 143% for predicting no change", "least_change_taken_as_resolved": "37%"}, "dielectric constant κ": {"bar": "missed, with an error in a change of 23%, against a bar of 15% and 40% for predicting no change", "least_change_taken_as_resolved": "27%"}, "mean bond length": {"bar": "missed, with an error in a change of 2.7% among films, against a bar of 2% and 22% for predicting no change", "least_change_taken_as_resolved": "4%"}, "mean coordination number": {"bar": "missed, with an error in a change of 13% (15% among films), against a bar of 10% and 69% for predicting no change", "least_change_taken_as_resolved": "17%"}}, "failed": {"refractive index": "an error in a change of 76%, against a bar of 3.5% and 18% for predicting no change"}}, "caution": "Some of these results are doubtful; see the notes after them.", "atoms_in_the_cell": {"H": 30, "O": 12, "Si": 78}, "density_g_per_cm3": 1.95, "youngs_modulus_gpa": 61.9, "mean_coordination": 3.722, "mean_bond_length_angstrom": 2.237, "formation_energy_ev_per_atom": -0.268, "pressure_gpa": 0.622, "bulk_modulus_gpa": 40.064, "shear_modulus_gpa": 24.909, "failures": [], "structure_from_the_learned_potential": {"cubic_cell_side_angstrom": 12.713, "positions_angstrom": {"H": [[8.101, 2.944, 0.189], [5.015, 10.388, 3.061], [7.487, 6.74, 3.902], [5.008, 4.929, 5.46], [7.217, 2.005, 10.898], [9.075, 0.313, 10.629], [4.839, 2.173, 3.444], [7.449, 11.415, 2.045], [6.962, 9.487, 5.321], [6.816, 6.975, 0.816], [8.08, 3.884, 9.274], [0.221, 11.231, 2.34], [6.133, 0.55, 0.89], [3.874, 7.447, 12.358], [4.867, 8.06, 4.953], [6.53, 9.216, 2.092], [4.994, 8.02, 10.462], [6.171, 2.785, 7.204], [7.529, 5.032, 1.84], [5.941, 5.758, 8.92], [10.582, 11.751, 1.003], [7.083, 9.974, 12.514], [9.621, 1.389, 6.904], [2.814, 3.009, 0.367], [3.125, 9.311, 11.343], [8.664, 10.434, 10.805], [8.544, 6.689, 7.546], [7.867, 11.479, 9.073], [7.238, 7.599, 9.76], [9.73, 10.17, 8.527]], "O": [[7.999, 12.281, 5.972], [5.508, 0.163, 5.673], [2.58, 4.76, 2.978], [6.718, 2.676, 2.06], [8.806, 0.852, 1.537], [7.066, 4.23, 4.188], [3.602, 7.112, 2.208], [7.115, 0.518, 3.594], [7.435, 2.098, 5.638], [8.87, 2.482, 3.5], [5.15, 4.901, 2.568], [3.558, 5.137, 0.531]], "Si": [[6.606, 4.23, 2.625], [1.374, 0.418, 0.559], [5.247, 2.673, 8.344], [1.695, 7.842, 4.628], [9.822, 5.663, 0.824], [10.646, 10.944, 7.637], [12.338, 9.482, 6.988], [12.571, 2.891, 3.311], [0.422, 6.019, 5.437], [3.448, 9.628, 7.191], [2.07, 3.426, 3.844], [12.088, 10.5, 3.342], [1.456, 9.404, 8.513], [1.658, 2.758, 7.871], [3.849, 0.392, 5.636], [9.31, 9.036, 0.938], [11.42, 8.65, 1.998], [4.484, 9.384, 10.74], [8.276, 9.542, 4.604], [4.72, 4.971, 8.583], [3.532, 10.469, 3.15], [10.827, 2.21, 6.586], [2.53, 8.368, 2.518], [4.644, 10.723, 8.868], [10.552, 6.579, 2.87], [8.3, 6.963, 10.591], [0.793, 9.964, 5.078], [8.803, 7.277, 4.348], [9.249, 3.704, 12.378], [0.893, 7.135, 12.037], [3.412, 1.293, 7.747], [8.795, 4.707, 10.291], [2.918, 5.582, 9.941], [4.005, 5.452, 6.425], [7.824, 1.598, 2.604], [8.16, 7.152, 0.193], [3.72, 5.49, 2.104], [12.175, 1.244, 4.933], [11.861, 12.441, 9.06], [8.235, 3.268, 4.812], [1.956, 4.319, 6.089], [4.242, 0.875, 11.251], [6.568, 11.814, 9.71], [3.21, 12.543, 1.984], [11.872, 6.908, 8.933], [0.814, 8.887, 0.838], [12.262, 3.212, 10.21], [10.795, 12.275, 4.105], [12.169, 1.667, 1.315], [11.621, 7.285, 6.721], [12.281, 1.884, 8.309], [3.503, 1.563, 3.634], [10.045, 4.275, 5.81], [10.534, 0.452, 10.895], [7.749, 10.012, 2.369], [2.884, 10.978, 5.356], [3.056, 6.236, 12.126], [11.049, 5.063, 9.955], [11.2, 11.449, 12.211], [6.146, 1.404, 10.06], [9.48, 6.447, 6.409], [1.306, 7.354, 9.702], [1.8, 3.541, 10.137], [9.339, 11.362, 5.671], [1.1, 11.303, 9.907], [2.479, 2.125, 11.939], [6.006, 10.753, 11.844], [0.752, 11.033, 12.296], [6.987, 0.583, 5.231], [10.333, 0.342, 1.977], [11.143, 2.386, 12.038], [11.577, 4.886, 4.104], [9.795, 9.831, 11.541], [3.729, 7.714, 5.858], [10.459, 7.895, 10.508], [3.167, 12.419, 9.504], [4.993, 12.45, 0.394], [11.421, 6.292, 11.939]]}}, "structure_relaxed_by_dft": {"cubic_cell_side_angstrom": 12.713, "positions_angstrom": {"H": [[8.072, 2.942, 0.202], [5.036, 10.37, 3.062], [7.48, 6.813, 3.829], [5.002, 4.891, 5.453], [7.205, 2.009, 10.912], [9.038, 0.292, 10.688], [4.865, 2.182, 3.444], [7.393, 11.435, 2.028], [6.983, 9.504, 5.324], [6.792, 7.04, 0.826], [8.06, 3.916, 9.281], [0.251, 11.193, 2.327], [6.135, 0.584, 0.864], [3.825, 7.447, 12.388], [4.891, 8.036, 4.945], [6.547, 9.194, 2.118], [4.979, 7.984, 10.517], [6.138, 2.792, 7.175], [7.521, 5.033, 1.782], [5.948, 5.741, 8.914], [10.592, 11.702, 1.038], [7.106, 10.018, 12.501], [9.634, 1.385, 6.851], [2.742, 3.045, 0.36], [3.107, 9.307, 11.364], [8.687, 10.476, 10.799], [8.557, 6.688, 7.532], [7.841, 11.447, 9.09], [7.267, 7.636, 9.729], [9.724, 10.113, 8.535]], "O": [[8.034, 12.292, 5.968], [5.525, 0.136, 5.692], [2.592, 4.766, 3.007], [6.743, 2.669, 2.083], [8.825, 0.826, 1.533], [7.128, 4.26, 4.168], [3.599, 7.114, 2.221], [7.133, 0.502, 3.596], [7.421, 2.104, 5.622], [8.903, 2.455, 3.505], [5.163, 4.897, 2.566], [3.543, 5.136, 0.548]], "Si": [[6.628, 4.238, 2.615], [1.395, 0.424, 0.549], [5.241, 2.678, 8.344], [1.708, 7.85, 4.636], [9.782, 5.69, 0.806], [10.622, 10.917, 7.647], [12.336, 9.479, 6.993], [12.569, 2.856, 3.324], [0.415, 6.016, 5.4], [3.436, 9.615, 7.181], [2.062, 3.423, 3.849], [12.092, 10.508, 3.347], [1.444, 9.382, 8.529], [1.651, 2.744, 7.844], [3.869, 0.393, 5.65], [9.315, 9.085, 0.923], [11.414, 8.659, 2.022], [4.471, 9.359, 10.765], [8.292, 9.564, 4.592], [4.713, 4.971, 8.589], [3.551, 10.463, 3.145], [10.857, 2.188, 6.556], [2.525, 8.367, 2.519], [4.616, 10.695, 8.884], [10.543, 6.582, 2.856], [8.292, 6.997, 10.599], [0.8, 9.983, 5.09], [8.801, 7.298, 4.324], [9.216, 3.717, 12.401], [0.861, 7.111, 12.029], [3.409, 1.293, 7.751], [8.78, 4.725, 10.304], [2.912, 5.576, 9.949], [4.004, 5.432, 6.421], [7.847, 1.581, 2.607], [8.135, 7.2, 0.2], [3.73, 5.488, 2.121], [12.358, 1.181, 5.014], [11.818, 12.433, 9.069], [8.26, 3.26, 4.808], [1.945, 4.317, 6.088], [4.235, 0.874, 11.25], [6.541, 11.807, 9.717], [3.218, 12.557, 1.998], [11.847, 6.881, 8.903], [0.8, 8.874, 0.825], [12.266, 3.201, 10.24], [10.848, 12.318, 4.134], [12.183, 1.661, 1.313], [11.62, 7.283, 6.685], [12.269, 1.884, 8.331], [3.525, 1.572, 3.65], [10.067, 4.261, 5.808], [10.498, 0.476, 10.913], [7.743, 10.044, 2.363], [2.883, 10.987, 5.345], [3.027, 6.225, 12.143], [11.03, 5.039, 9.944], [11.235, 11.48, 12.212], [6.147, 1.406, 10.056], [9.471, 6.438, 6.381], [1.281, 7.328, 9.698], [1.798, 3.535, 10.101], [9.369, 11.367, 5.663], [1.076, 11.3, 9.918], [2.476, 2.145, 11.918], [5.987, 10.756, 11.85], [0.78, 11.033, 12.315], [6.999, 0.577, 5.233], [10.351, 0.331, 1.988], [11.115, 2.405, 12.065], [11.566, 4.865, 4.066], [9.825, 9.865, 11.522], [3.752, 7.7, 5.856], [10.458, 7.917, 10.487], [3.151, 12.412, 9.511], [4.995, 12.457, 0.404], [11.384, 6.301, 11.913]]}}, "notes_on_the_results": {"known_limit": "A later test found that the cells of amorphous Si₆₅H₂₅O₁₀ at 1.950 g/cm³ (a packing of 87) have partly unmixed. On average, Si is 90% of the atoms in a cell's richer half and 44% in the other, where a random mix would give about 72% and 58%. The means over the cells may therefore depend on their size, and needn't be a uniform film's. "}, "run_times": ["melt and quenches on learned NEPs in LAMMPS, and an anneal on PET-MAD-S 1.6, 6 runs (120 atoms): 5,298 to 7,808 s each on 4 vCPUs (AMD EPYC).", "r²SCAN+rVV10 relaxation in VASP, 6 runs (120 atoms): 608 to 2,032 s each on 16 vCPUs (AMD EPYC, Intel Xeon).", "r²SCAN response to a field in VASP, 4 runs (120 atoms): 1,730 to 2,915 s each on 16 vCPUs (AMD EPYC, Intel Xeon).", "r²SCAN+rVV10 force constants in VASP, 4 runs (120 atoms): 1,271 to 1,677 s each on 16 vCPUs (AMD EPYC).", "r²SCAN+rVV10 elastic constants in VASP, 6 runs (120 atoms): 1,620 to 2,264 s each on 16 vCPUs (AMD EPYC).", "HSE06 levels in VASP, 4 runs (120 atoms): 158 to 233 s each on 16 vCPUs (AMD EPYC).", "r²SCAN optical spectrum in VASP, 4 runs (120 atoms): 758 to 1,766 s each on 16 vCPUs (AMD EPYC).", "r²SCAN response to a field in VASP (again, by damped steps, as the Born charges had missed their sum rule), 2 runs (120 atoms): 3,604 to 7,161 s each on 16 vCPUs (AMD EPYC)."]}